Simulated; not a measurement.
{"formula": "MgGe(PO4)2", "space_group": "C2/m", "property": "lattice thermal conductivity", "of": {"temperature_K": 300}, "method": {"name": "the phonons' Boltzmann equation with three-phonon, four-phonon and isotope scattering, and wave-like tunnelling between branches, on forces from r²SCAN", "program": "The DFT code, phono3py 4.13 and FourPhonon 1.3, with our own scripts for the force constants", "known_error": "In our test of r²SCAN near 300 K on 44 crystals that are bonded in three dimensions, it lay typically 13% above single crystals' measured values and 50% above polycrystals', and one in ten was off by a factor of 2."}, "notes": ["The crystal is taken as perfectly ordered, and any mixing of its elements on one kind of site, as in a solid solution, would usually lower the conductivity, and greatly if their masses differ widely.", "The conductivity is a mean over directions, for the perfect lattice as it is at 0 K, whether or not that survives to this temperature.", "The force constants were fitted to the forces in 118 randomly displaced supercells, with Born charges found by perturbation theory with r²SCAN.", "The strongest bonds set the cubic forces' share, which says little of a loosely held atom.", "The carriers' medians are weighted by the heat that each mode carries, and that of the free path needn't be the product of the other two. These medians follow whichever modes still carry the heat, so more scattering can raise them.", "The carriers' speed along a direction is only its part that way, and the figures that name no direction are of the mean.", "Branches are counted from the lowest at each wavevector.", "The phonons' mesh has 630 wavevectors, and a listed mode's share of the heat is that of all its equivalent wavevectors together. The modes nearest Γ also stand for the longer waves that the mesh misses, so their shares, and those of the lowest frequencies, depend on the mesh.", "Tunnelling between branches is in the conductivity, and is left out of the shares of the heat and of the medians.", "An element's sites are numbered in the order in which the structure lists them.", "Wavevectors q are in the reciprocal axes of the conventional cell.", "The remaining notes are on the crystal's structure and ground state.", "The gap in r²SCAN is typically 20 to 30% too narrow, by our tests."], "structure": {"cell": {"a": 7.677, "b": 5.141, "c": 6.363, "beta": 91.11}, "sites": [["Mg", "2a", 0, 0, 0], ["Ge", "2c", 0, 0, 0.5], ["P", "4i", 0.3489, 0, 0.2656], ["O", "4i", 0.2349, 0, 0.4608], ["O", "4i", 0.2527, 0, 0.0609], ["O", "8j", 0.0312, 0.2522, 0.7204]], "relaxed_in": "r²SCAN", "starting_structure": "a calculated one, made by putting other elements into a structure from the Materials Project or the Crystallography Open Database and relaxing it with the learned potential PET-OMat"}, "values": {"conductivity_W_per_m_K": 9.9, "conductivity_by_axis_W_per_m_K": {"a": 10, "b": 14, "c": 5.9}, "principal_conductivities_W_per_m_K": [4.8, 11, 14], "isotopically_pure_conductivity_W_per_m_K": 10, "conductivity_in_100_nm_grains_W_per_m_K": 6.8, "conductivity_by_axis_within_one_100_nm_grain_W_per_m_K": {"a": 6.5, "b": 9.6, "c": 4.4}, "frequency_below_which_heat_is_carried_in_100_nm_grains_cm-1": {"50%": 131, "90%": 299}, "percent_of_heat_by_the_lowest_three_branches_in_100_nm_grains": 68, "lattice_thermal_diffusivity_mm2_per_s": 4.0, "isochoric_heat_capacity_MJ_per_m3_K": 2.5, "heat_carriers": {"median_free_path_nm": 29, "median_speed_km_per_s": 4.2, "median_lifetime_ps": 6.4, "percent_of_heat_capacity_that_carries_half_the_heat": 1.1}, "heat_carriers_along_the_best_direction": {"median_speed_km_per_s": 3.6, "median_lifetime_ps": 5.3, "percent_of_heat_capacity_that_carries_half_the_heat": 0.83}, "heat_carriers_along_the_worst_direction": {"median_speed_km_per_s": 2.1, "median_lifetime_ps": 4.9, "percent_of_heat_capacity_that_carries_half_the_heat": 1.3}, "frequency_below_which_heat_is_carried_cm-1": {"50%": 108, "90%": 257}, "percent_of_heat_by_frequency_cm-1": {"0 to 50": 14, "50 to 100": 32, "100 to 150": 27, "150 to 200": 10, "200 to 250": 6, "250 to 300": 4, "300 to 350": 2, "over 350": 4}, "percent_of_heat_by_branch": {"1": 16, "2": 29, "3": 33, "4": 3, "5": 2, "6": 2, "7 to 36": 15}, "modes_that_carry_the_most_heat": [{"branch": 3, "at": "q = (1/5, 0, 0)", "equivalent_wavevectors": 2, "frequency_cm-1": 65, "speed_km_per_s": 7.7, "lifetime_ps": 43, "percent_of_heat": 5.9}, {"branch": 3, "at": "q = (0, 1/9, 0)", "equivalent_wavevectors": 2, "frequency_cm-1": 69, "speed_km_per_s": 9.3, "lifetime_ps": 25, "percent_of_heat": 3.8}, {"branch": 3, "at": "q = (1/5, 1/9, 0)", "equivalent_wavevectors": 4, "frequency_cm-1": 93, "speed_km_per_s": 8.4, "lifetime_ps": 14, "percent_of_heat": 3.3}, {"branch": 2, "at": "q = (0, 1/9, 0)", "equivalent_wavevectors": 2, "frequency_cm-1": 35, "speed_km_per_s": 4.8, "lifetime_ps": 73, "percent_of_heat": 3.0}, {"branch": 2, "at": "q = (0, 1/9, 1/7)", "equivalent_wavevectors": 4, "frequency_cm-1": 50, "speed_km_per_s": 4.8, "lifetime_ps": 37, "percent_of_heat": 2.8}, {"branch": 3, "at": "q = (0, 0, 1/7)", "equivalent_wavevectors": 2, "frequency_cm-1": 46, "speed_km_per_s": 6.7, "lifetime_ps": 19, "percent_of_heat": 1.6}, {"branch": 2, "at": "q = (1/5, 0, 0)", "equivalent_wavevectors": 2, "frequency_cm-1": 41, "speed_km_per_s": 4.5, "lifetime_ps": 33, "percent_of_heat": 1.6}, {"branch": 3, "at": "q = (1/5, 1/9, 1/7)", "equivalent_wavevectors": 4, "frequency_cm-1": 110, "speed_km_per_s": 7.4, "lifetime_ps": 7.8, "percent_of_heat": 1.3}], "heat_capacity_weighted_anharmonic_linewidth_percent_of_frequency": 1.6, "cubic_forces_at_classical_thermal_displacements_percent_of_harmonic": 12, "four_phonon_percent_of_heat_carrying_phonons_scattering": 8, "tunnelling_percent_of_conductivity": 4}, "ground_state": {"method": "r²SCAN", "program": "dft", "energy_above_hull_meV_per_atom": 29, "magnetic_order": "none"}, "notes_on_the_results": {"notes": ["The direction of the lowest principal value lies 24° from c.", "The conductivity would be 9% higher without four-phonon scattering, and unchanged in the relaxation-time approximation.", "Our own correction for the longest sound waves, which phono3py's mesh samples poorly, gives 14% of the conductivity.", "The grains' walls are taken to scatter every phonon. The conductivity in grains includes 0.38 W/(m K) of tunnelling, which was calculated again with the walls' scattering added to the modes' widths. The values by axis within one grain include tunnelling.", "Tunnelling isn't calculated again for the mean values without four-phonon scattering and with one isotope of each element, but is held at 0.37 W/(m K).", "By the fitted force constants, the lowest optical mode at Γ is 158 cm⁻¹, moving the atoms mostly along b, with 81% of its kinetic energy on Mg and 12% on Ge; and the lowest mode of the waves that double the cell, at q = (0, 0, 1/2), is 88 cm⁻¹, with 44% of its kinetic energy on O (24% on O3 and 13% on O1), 33% on Ge and 23% on P. A mode can be low because its atoms are heavy, so these shares needn't show which atom is held most loosely.", "A separate calculation of its harmonic spectrum, by frozen waves, found no imaginary mode at its own wavevectors."]}, "run_times": {"this_property": ["Drawing of randomly displaced supercells: 2 s on 4 vCPUs (Intel Xeon).", "r²SCAN single point, 26 runs: from 6 s (60 atoms, 2×2×2 k-mesh) to 15 s (60 atoms, 12 k-points) on 16 vCPUs (AMD EPYC), summing to 3.8 min.", "r²SCAN single point, 96 runs: from 9 s (36 atoms, 2×2×2 k-mesh) to 21 s (60 atoms, 6 k-points) on 4 vCPUs, summing to 23 min.", "r²SCAN DFPT permittivity and Born charges with their ground state (12 atoms, 75 k-points, further k-points of its own for the field's response): 10 s on 16 vCPUs (AMD EPYC).", "phono3py and FourPhonon, phonon Boltzmann transport with three-phonon scattering and randomly sampled four-phonon processes, after a fit of force constants to given forces (12 atoms, 630 three-phonon q-points): 7.9 min on 16 vCPUs (AMD EPYC).", "Together these used 4.7 vCPU-hours."]}}